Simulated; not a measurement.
{"formula": "NiPtZn", "space_group": "Amm2", "property": "magnetic ground state among collinear orders", "method": {"name": "r²SCAN", "program": "dft", "known_error": "On metals of V to Ni other than oxides and halides in our tests, it told rightly whether a magnet has a net moment or is an antiferromagnet in 82 of 96, made strong magnets' net moments 14% too large on average, and gave moments to 13 of 22 that have no magnetic order. Its competing phases and elements may have used any of our builds. Put on one zero, their energies agreed within 0.13 meV per atom in nine of ten, but about one magnetic run in fifty ended in another state."}, "notes": ["The moments are spins alone, and a site's is that within a sphere whose radius is about 0.4 of its atom's shortest bond.", "A label such as Ni1 counts that element's sites, in the structure's order.", "The values with spin–orbit coupling rest on a further run, with no atom moved and the spins started along c. All the others leave it out.", "Moments that are too large can reverse the polarisation's sign, as they do in iron.", "In our tests r²SCAN made most magnetic metals' net moments too large, a few by over half. A weak moment can be several times too large, and even a large one may not be real."], "caution": "Some of these results are doubtful; see the notes after them.", "structure": {"cell": {"a": 3.719, "b": 3.732, "c": 11.262}, "sites": [["Ni", "2a", 0, 0, 0], ["Ni", "2a", 0, 0, 0.3383], ["Pt", "2b", 0.5, 0, 0.1634], ["Pt", "2b", 0.5, 0, 0.8442], ["Zn", "2a", 0, 0, 0.6734], ["Zn", "2b", 0.5, 0, 0.5]], "relaxed_in": "r²SCAN", "starting_structure": "a calculated one from the Alexandria database"}, "values": {"magnetic_order": "ferromagnetic", "kind_of_order_is_decided_in_this_method": false, "net_moment_μB_per_formula_unit": 0.38, "magnetisation_T": 0.11, "site_moments_μB": {"Ni1": 0.45, "Ni2": 0.3, "Pt1": 0.04, "Pt2": 0.07}, "spin_polarisation_at_fermi_level_percent": -3, "with_spin_orbit": {"sizes_of_spin_moments_μB": {"Ni": {"from": 0.2, "to": 0.34}}, "net_spin_moment_μB_per_formula_unit": 0.26}, "without_it_on_the_same_k_points": {"sizes_of_spin_moments_μB": {"Ni": {"from": 0.26, "to": 0.37}}, "net_spin_moment_μB_per_formula_unit": 0.3}, "list_of_orders": [{"order": "parallel spins", "energy_meV_per_magnetic_atom": 0}, {"order": "spins opposed in half of the Ni1–Ni1 pairs at 3.73 Å and half at 5.93 Å (0.5 μB on only half of the Ni)", "energy_meV_per_magnetic_atom": 2.0}, {"order": "spins opposed in none of the Ni1–Ni1 pairs at 3.73 Å and all at 5.93 Å (0.4 μB on only half of the Ni)", "energy_meV_per_magnetic_atom": 5.6}, {"order": "spins opposed in half of the Ni1–Ni1 pairs at 3.73 Å and all at 5.93 Å", "energy_meV_per_magnetic_atom": 7.0}]}, "ground_state": {"method": "r²SCAN", "program": "dft", "energy_above_hull_meV_per_atom": 97}, "notes_on_the_results": {"notes": ["By their coarse meshes of k-points, the list's energies can be several meV off.", "The polarisation is averaged over about 0.1 eV, and is negative since it favours the minority spin.", "The magnetic order is undecided, since the lowest states are too close to rank with confidence. One of them has opposed spins and no net moment, and the values are for another. DFT often gives a metal weak moments that the real one lacks, so this one's may not be real.", "This is the lowest state found from 13 collinear starts. The list's distances and energies, per Ni, are from rougher runs with fewer k-points, on the structure relaxed from parallel spins. With the two compared states relaxed and with the full k-points, the best other state lies 3.4 meV per Ni higher. The list leaves out further states, from +10.7 up."]}}